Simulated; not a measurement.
{"formula": "C3H9Cl4SSb", "space_group": "C2/c", "property": "spin–orbit splittings at the band edges", "method": {"name": "r²SCAN with spin–orbit coupling", "program": "dft", "known_error": "In our tests on 11 semiconductors with no atom heavier than tellurium, r²SCAN's split-off energies were typically 5% under the measured ones (in Carrier and Wei, arXiv:cond-mat/0403409), while its gaps are usually too narrow, and its spin splittings have had only one test against measurement (Sakano et al., arXiv:1205.3005)."}, "notes": ["The bands, and so the gap, were made self-consistent with spin–orbit coupling, with no atom moved.", "The crystal has an inversion, which with time reversal keeps every level twofold, so no band's spins are split.", "Coordinates of k are in the reciprocal axes of the conventional cell.", "The remaining notes are on the crystal's structure and ground state.", "The gap in r²SCAN+rVV10 is typically 20 to 30% too narrow, by our tests.", "With spin–orbit coupling a gap in r²SCAN+rVV10 is usually too narrow, so it needn't be nearer the real one than the gap without."], "caution": "The crystal's structure or ground state is in some doubt; see the notes after the results.", "structure": {"cell": {"a": 12.961, "b": 13.059, "c": 12.114, "beta": 91.28}, "sites": [["Sb", "8f", 0.0419, 0.2142, 0.9286], ["C", "8f", 0.1594, 0.4313, 0.2064], ["C", "8f", 0.1833, 0.0684, 0.2383], ["C", "8f", 0.2341, 0.4383, 0.5473], ["H", "8f", 0.1082, 0.4948, 0.2245], ["H", "8f", 0.1184, 0.1115, 0.2701], ["H", "8f", 0.1269, 0.3822, 0.1419], ["H", "8f", 0.1576, 0.0236, 0.1668], ["H", "8f", 0.1776, 0.3861, 0.2798], ["H", "8f", 0.1783, 0.3839, 0.5787], ["H", "8f", 0.1983, 0.488, 0.4851], ["H", "8f", 0.1982, 0.0998, 0.4849], ["H", "8f", 0.2475, 0.1186, 0.2189], ["S", "8f", 0.2216, 0.0205, 0.8438], ["Cl", "4a", 0, 0, 0], ["Cl", "4c", 0.25, 0.25, 0], ["Cl", "8f", 0.0356, 0.2514, 0.3968], ["Cl", "8f", 0.045, 0.3982, 0.8945], ["Cl", "8f", 0.1292, 0.2051, 0.6755]], "relaxed_in": "r²SCAN+rVV10", "starting_structure": "a measured one from the Crystallography Open Database"}, "values": {"r²SCAN_gap_without_the_coupling_eV": 3.28, "r²SCAN_gap_with_the_coupling_eV": 3.12, "valence_top_at": "Γ", "conduction_bottom_at": "near k = (0.21, 0, −0.27)", "valence_spin_splitting_meV": 0, "valence_spin_splitting_coefficient_α_eV_Å": 0, "conduction_spin_splitting_meV": 0, "conduction_spin_splitting_coefficient_α_eV_Å": 0}, "ground_state": {"method": "r²SCAN+rVV10", "program": "dft", "energy_above_hull_meV_per_atom": 0, "magnetic_order": "none"}, "notes_on_the_results": {"notes": ["Without the coupling, neither edge is a threefold level that lies clear of the other bands, so no split-off energy is given.", "The remaining notes are on the crystal's structure and ground state.", "The ground state's band edges weren't searched for again with spin–orbit coupling, so its gap with that may be too wide."]}, "run_times": {"this_property": ["r²SCAN single point, 2 runs (72 atoms): 12 s (12 k-points) and 16 s (36 k-points) on 16 vCPUs (AMD EPYC).", "r²SCAN single point with band energies, 2 runs (72 atoms, 12 k-points): 19 s (bands at 17 k-points) and 40 s (bands at 53 k-points) on 16 vCPUs (AMD EPYC).", "r²SCAN+SOC single point with band energies (72 atoms, 12 k-points, with a search for the band edges over many further k-points): 38 s on 16 vCPUs (AMD EPYC).", "Together these used 33 vCPU-minutes."]}}